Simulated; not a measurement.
{"title": "A matched pair for the selective deposition of Ru: Ru(EtCp)₂, with PhSH as the inhibitor, on Ru(0001) and on SiOCH", "precursor": "Ru(EtCp)₂ [bis(ethylcyclopentadienyl)ruthenium]", "inhibitor": "PhSH [benzenethiol]", "co-reactant": "H₂ [hydrogen]", "series": ["Selective deposition: Ru(EtCp)₂ [bis(ethylcyclopentadienyl)ruthenium], after each inhibitor, on two surfaces. The first is bare Ru(0001), and the second is methylated amorphous SiO₂ (a model of SiOCH), with 2.8 Si–CH₃ and 1.4 OH per nm²"], "method": "Plane-wave PAW DFT, on periodic slabs. Learned potentials quenched any glass and proposed the poses and paths, and r²SCAN+rVV10 refined the lowest, so it gives the structures, bond lengths and charges. The other functionals' energies are single points on those structures, with hybrids only where the slab has a gap. A lower pose or path may exist, and only a few sorts of first reaction were searched. On a layer those were up to three sorts at what is left of the surface, and one attack on the inhibitor.", "known_errors": "Such calculations failed our test of whether they predict a measured selectivity. A kinetic rule, which we fixed beforehand, turned their energies into a call of growth on one surface, on the other, or with no selectivity. It was right for 22 of 50 published cases (44%), where always saying “no selectivity” is right for 25. Of the 25 selective cases it got 6 and had 3 backwards, and it called 9 of the other 25 selective. Where all the functionals agreed it was right for 19 of 38. On 24 further cases it got 11, as does that same guess. This tests the slabs, the energies and that rule together, and says nothing of any one energy's accuracy. The simpler comparisons of rates that are given here weren't tested themselves, and neither they nor the methods' agreement should be read as a forecast of whether or where a film grows. Each surface is one small, ideal patch, which is taken to stay as it is. A rate is that of the most reactive site that was found, however scarce, so a face with few such sites can seem as reactive as one with many. Steps, grain boundaries, dirt, later reactions, the precursor's decomposition in the gas and the growth of nuclei are left out, so a ratio of first steps' rates isn't a film's selectivity. This method's transition states missed our check against measurements: r²SCAN+rVV10 put 18 of 19, mostly of small molecules on silicon and metals, lower against the gas than experiments do, and was off by 0.38 eV on average (76% of their mean size, or 3.7 decades in a rate at 250 °C), and rev-vdW-DF2 by 0.30 eV (59%). A second check judged r²SCAN+rVV10's mean errors by pass marks that we fixed beforehand. Its measurements are mostly of small molecules, and its desorptions mostly of weakly bound ones, near 200 K. The 55 free-energy barriers to desorption from metals were 22% off, mostly too high, which passes, but is no better than guessing one value for all (rev-vdW-DF2 was 30% off, mostly too low, and misses). Without Au and Ag r²SCAN+rVV10's error is 32%, which would miss. The 31 on bare oxides and graphite were 18% off, which passes (rev-vdW-DF2 was 29% off, and misses). The 20 prefactors of desorption were 1.5 decades off, mostly too high, which only just passes, but is no better than guessing one value for all. The 16 free-energy barriers to a first reaction on metals were 26% off, mostly too low, which misses (rev-vdW-DF2 was 26% off, mostly too low, and misses). The 14 free-energy barriers to a layer's decomposition on metals were 51% off, mostly too high, which misses, and is no better than guessing one value for all (rev-vdW-DF2 was 50% off, and misses). The worst was four times too high, in a perfect layer that left its fragments no free site, and 3 more layers gave no value. The 10 chances that a precursor reacts at a collision were 4.2 decades off, too high in 8, which misses, and is no better than guessing one value for all (rev-vdW-DF2 was 4.0 decades off, too high in 8, and misses). About half of those references are our estimates from the dose that saturates a face, whereas the calculation is for its best site. The 12 chances that H₂ or CH₄ reacts at a collision with a metal were 1.6 decades off, too high in 12, which passes (rev-vdW-DF2 was 1.0 decades off, too high in 10, and passes). The 43 full layers' densities were 27% off, which misses. On metals the outcome was right for 42 of 43 molecules that react on heating, and 18 of 27 that leave whole, which misses. Another 5 of its slowest cases hadn't ended. No rate was checked for a precursor of Mo, Ru or Hf, on a native oxide, or for any precursor on a layer. The SiOCH slab may not be in its lowest form. ", "definitions": "Energies are electronic ones, in eV, with no zero-point term. A binding energy, a top and a reaction energy count from the surface and the molecule apart, and are negative where they lie lower. A reaction's top is its highest saddle, or what stands in for one, and its products may lie higher still. Its barrier is that top above the whole molecule's bound state, as it's given. No barrier was searched between that state and the gas or a path's start, so the desorption barrier is taken as the binding's size. A reaction's values are those of the site where its path was followed, and its product may lie lower at another. A table of the fastest reaction's rates takes each method's own fastest at each temperature. But on a layer each reaction's way in from the gas was followed too, and gives the top where it's the harder step. A layer's loss counts from the intact layer, with any co-reactant apart. It's that of one of the better-held molecules, so a weaker one may go sooner, and the last ones later. A method that has no value for it is given r²SCAN+rVV10's in the fates. Those and the uptakes are a freshly dosed layer's, before any co-reactant. A star marks what is bound to the surface, and ·H a molecule or ligand that has taken up a hydrogen.", "rates": {"about": "Rates are by transition-state theory, from each named method's energies on r²SCAN+rVV10's structures, with a value for each temperature. The spread is the range of the methods' logarithms. rev-vdW-DF2 and optB88-vdW are close kin, so their agreement shows little. Gases are ideal, with their translation, rigid rotation, symmetry number and spin. Calculated vibrations are r²SCAN+rVV10's harmonic ones, of the whole molecule and of the surface's light atoms that it engages. A small imaginary one counts as real, and any under 50 cm⁻¹ is raised to that. Estimated vibrations come from a rule of ours, which turns a gas's rigid motions into soft vibrations and is fitted to calculated ones, so their prefactors are only typical ones. On 919 calculated states, most of them outside that fit, it misses the free energy's thermal part by 12% on average (about 13-fold in a rate at 280 °C), and by far more with bulky ligands, so it's shifted to match a like calculated state where there is one. For a bulky precursor that is bonded or reacting on an insulator's layer, that shift instead comes from fits of ours to how tightly its structure is held, made on about 4,000 calculated states. With each face left out in turn, they miss those states' thermal part by 5% on average (about threefold in a rate at 250 °C). They're less sure in the most crowded states, and at a top that is no saddle. On a conductor's layer the same fits are used, and are less sure, since they were made on insulators. They're corrected there by half of their mean miss on the clean face, for that precursor or else for others. Every site is taken to cover 0.2 nm², to match the calculated one, to ignore its neighbours and to trap each molecule that strikes it while it's empty. Desorption follows from that by detailed balance. “At once” marks a constant over kT/h, about 10¹³ s⁻¹, where this theory fails and no spread is given. A reaction's rate is how fast an unreacted site is converted for good, if that were its only reaction. A product can fall back until its by-product leaves, or until a further step uses it up, which is assumed to take a second. Only the time that a site spends unreacted is counted, so a rate can exceed that step's. A layer's group that leaves as a molecule counts as lost only once it's in the gas. An H atom that splits off an arriving molecule on a metal is assumed not to return. The rate includes the wait for a molecule, so it can't exceed the collisions, and methods that all reach that limit may still differ on the barrier. Tunnelling, other conformers and a weakly bound molecule's free gliding are left out, so the spread isn't the whole error. These are single steps on an ideal face, and not rates of growth.", "celsius": [150, 250, 350], "pressures_Pa": {"precursor": 10, "inhibitor": 100, "co-reactant": 100}}, "surfaces": {"Ru(0001)": {"is": "bare Ru(0001)", "work_function_eV": {"r²SCAN+rVV10": 5.15}}, "SiOCH": {"is": "methylated amorphous SiO₂ (a model of SiOCH), with 2.8 Si–CH₃ and 1.4 OH per nm²", "note": "This is one patch of 1.5 nm² of one glass, whose sites differ from each other and from other patches'. It has strained small rings, and hollows about 5 Å deep. Its methyls are all on top, where a real low-k film also has them inside, and often pores.", "slab's_band_edges_from_the_vacuum_eV": {"r²SCAN+rVV10": {"highest_filled": -7.73, "lowest_empty": -1.43}, "HSE06-D3(BJ)": {"highest_filled": -8.57, "lowest_empty": -1.24}}}}, "precursor_on_the_clean_surfaces": {"Ru(0001)": {"cell": "1.01 nm², 64 atoms before the gas, 3×3 k-points and 510 eV", "doubts": ["Some of these results are doubtful; see the notes after them."], "whole_molecule": {"held_by": "3 bonds between its Ru and the face's Ru and 5 bonds between its C and the face's Ru", "shortest_distances_Å": {"its Ru to the face's Ru": 2.56, "its C to the face's Ru": 2.14}, "its_most_stretched_bond": "Ru–C, by 114%", "bader_charge_of_the_bound_molecule_e": -0.38, "binding_energy_eV": {"r²SCAN+rVV10": -3.15, "rev-vdW-DF2": -2.7, "optB88-vdW": -2.62, "spread": "0.53 eV (17%)"}, "vibrations": "calculated", "desorption": {"log10_prefactor_per_second_at_250_C": 18.1, "log10_rate_constant_per_second": {"r²SCAN+rVV10": [-20.3, -13.0, -8.0], "rev-vdW-DF2": [-15.0, -8.6, -4.3], "optB88-vdW": [-14.0, -7.9, -3.7], "spread": [6.3, 5.1, 4.3]}}}, "fastest_reaction_by_r²SCAN+rVV10_at_250_C": {"equation": "Ru(EtCp)₂ → C₁₄H₁₇Ru* + H*, by C–H scission", "doubts": ["Its top is the highest structure on the lowest way through all that DFT's search calculated, and may be no true saddle.", "Some of these results are doubtful; see the notes after them."], "sort": "scission of one of its C–H bonds", "lengths_at_its_top_Å": {"C–H, parting": 1.44}, "bader_charge_of_the_gas's_atoms_at_its_end_e": -0.59, "barrier_eV": {"r²SCAN+rVV10": 0.21, "rev-vdW-DF2": 0.18, "optB88-vdW": 0.22, "spread": "0.04 eV (19%)"}, "reaction_energy_eV": {"r²SCAN+rVV10": -3.94, "rev-vdW-DF2": -3.44, "optB88-vdW": -3.31, "spread": "0.63 eV (16%)"}, "vibrations": "calculated", "log10_prefactor_per_second_at_250_C": 13.0, "notes_on_the_results": {"doubts": ["An approximate top stands in for its transition state, so its rate is rough.", "On its path the molecule comes near its periodic image, so the values include that contact."]}}, "log10_rate_of_the_fastest_reaction_per_site_per_second": {"r²SCAN+rVV10": [4.2, 4.1, 4.1], "rev-vdW-DF2": [4.2, 4.1, 4.1], "optB88-vdW": [4.2, 4.1, 4.1], "spread": [0.0, 0.0, 0.0]}, "other_reactions": [{"equation": "Ru(EtCp)₂ → Ru(EtCp)* + EtCp*", "no_result": "DFT followed it, but its top, its product or its rate was unsound, so its values are left out. As calculated it wasn't clearly faster than those that are given, though it might be."}], "notes_on_the_results": {"doubts": ["The bound molecule comes within 2.3 Å of its periodic image, so its energy includes that contact.", "The bound molecule has a bond far longer than in the gas (Ru–C, by 114%), so it's only loosely called whole. Its binding, and the barriers that count from it, are those of a molecule that has already opened or partly come apart."]}}, "SiOCH": {"cell": "1.45 nm², 109 atoms before the gas, 1×1 k-points and 540 eV", "whole_molecule": {"held_by": "no bond or hydrogen bond, going by distances", "shortest_distances_Å": {"its C to the face's H": 2.1}, "bader_charge_of_the_bound_molecule_e": 0.03, "binding_energy_eV": {"r²SCAN+rVV10": -0.84, "rev-vdW-DF2": -0.77, "optB88-vdW": -1.1, "HSE06-D3(BJ)": -0.97, "ωB97M-V": -0.9, "spread": "0.33 eV (39%)"}, "vibrations": "calculated", "desorption": {"log10_prefactor_per_second_at_250_C": 17.3, "log10_rate_constant_per_second": {"r²SCAN+rVV10": [8.6, 10.3, 11.4], "rev-vdW-DF2": [9.3, 10.9, 11.9], "optB88-vdW": [5.5, 7.8, 9.3], "HSE06-D3(BJ)": [7.0, 9.0, 10.3], "ωB97M-V": [7.8, 9.6, 10.8], "spread": [3.8, 3.1, 2.6]}}}, "fastest_reaction_by_r²SCAN+rVV10_at_250_C": {"equation": "O–H* + Ru(EtCp)₂ → O–Ru(EtCp)* + EtCpH", "doubts": ["Some of these results are doubtful; see the notes after them."], "sort": "exchange of its EtCp with the face's O–H", "lengths_at_its_top_Å": {"O–H, parting": 1.24, "H–C, forming": 1.35, "Ru–O, forming": 2.17}, "barrier_eV": {"r²SCAN+rVV10": 2.02, "rev-vdW-DF2": 1.98, "optB88-vdW": 1.91, "HSE06-D3(BJ)": 2.21, "ωB97M-V": 2.35, "spread": "0.44 eV (22%)"}, "reaction_energy_with_the_by_product_in_the_gas_eV": {"r²SCAN+rVV10": 1.98, "rev-vdW-DF2": 1.89, "optB88-vdW": 1.57, "HSE06-D3(BJ)": 1.96, "ωB97M-V": 2.02, "spread": "0.45 eV (23%)"}, "desorption_barrier_of_the_by_product_eV": {"r²SCAN+rVV10": 1.73, "rev-vdW-DF2": 1.62, "optB88-vdW": 1.71, "HSE06-D3(BJ)": 1.57, "ωB97M-V": 1.57, "spread": "0.16 eV (9%)"}, "vibrations": "calculated", "log10_prefactor_per_second_at_250_C": 12.2, "notes_on_the_results": {"doubts": ["A stretch of its way has no located saddle, and a higher one may lie there."]}}, "log10_rate_of_the_fastest_reaction_per_site_per_second": {"r²SCAN+rVV10": [-18.6, -14.5, -11.5], "rev-vdW-DF2": [-17.8, -13.6, -10.9], "optB88-vdW": [-13.9, -10.6, -8.3], "HSE06-D3(BJ)": [-18.7, -14.3, -11.4], "ωB97M-V": [-19.5, -15.1, -12.5], "spread": [5.6, 4.5, 4.2]}}}, "inhibitor_on_the_clean_surfaces": {"Ru(0001)": {"cell": "1.01 nm², 64 atoms before the gas, 3×3 k-points and 510 eV", "whole_molecule": {"held_by": "3 bonds between its S and the face's Ru and 5 bonds between its C and the face's Ru", "shortest_distances_Å": {"its S to the face's Ru": 2.35, "its C to the face's Ru": 2.12}, "its_most_stretched_bond": "C–C, by 4%", "bader_charge_of_the_bound_molecule_e": -0.58, "binding_energy_eV": {"r²SCAN+rVV10": -3.65, "rev-vdW-DF2": -3.16, "optB88-vdW": -2.77, "spread": "0.88 eV (24%)"}, "vibrations": "calculated", "desorption": {"log10_prefactor_per_second_at_250_C": 19.5, "log10_rate_constant_per_second": {"r²SCAN+rVV10": [-24.2, -15.9, -10.2], "rev-vdW-DF2": [-18.5, -11.2, -6.3], "optB88-vdW": [-13.8, -7.4, -3.1], "spread": [10.4, 8.5, 7.1]}}}, "fastest_reaction_by_r²SCAN+rVV10_at_250_C": {"equation": "PhSH → SPh* + H*, by S–H scission", "doubts": ["Some of these results are doubtful; see the notes after them."], "sort": "scission of its S–H bond", "lengths_at_its_top_Å": {"S–H, parting": 1.39}, "bader_charge_of_the_gas's_atoms_at_its_end_e": -0.97, "barrier_eV": {"r²SCAN+rVV10": 0.26, "rev-vdW-DF2": 0.16, "optB88-vdW": 0.06, "spread": "0.20 eV (77%)"}, "reaction_energy_eV": {"r²SCAN+rVV10": -5.01, "rev-vdW-DF2": -4.5, "optB88-vdW": -4.16, "spread": "0.85 eV (17%)"}, "vibrations": "calculated", "log10_prefactor_per_second_at_250_C": 12.5, "notes_on_the_results": {"doubts": ["Its saddle is very loose, or another motion's.", "Its reaction energy is that of a lower form of the product, to which no way was calculated."]}}, "log10_rate_of_the_fastest_reaction_per_site_per_second": {"r²SCAN+rVV10": [5.4, 5.3, 5.3], "rev-vdW-DF2": [5.4, 5.3, 5.3], "optB88-vdW": [5.4, 5.3, 5.3], "spread": [0.0, 0.0, 0.0]}, "other_reactions": [{"equation": "PhSH → S* + C₆H₅* + H*, in which further bonds part too", "r²SCAN+rVV10": {"reaction_energy_eV": -5.66}, "notes_on_the_results": {"doubts": ["Bonds other than its own changed too, and the energies include that."]}}]}, "SiOCH": {"cell": "1.45 nm², 109 atoms before the gas, 1×1 k-points and 540 eV", "whole_molecule": {"held_by": "1 hydrogen bond between its S and the face's H", "shortest_distances_Å": {"its S to the face's H": 2.5}, "bader_charge_of_the_bound_molecule_e": 0.05, "binding_energy_eV": {"r²SCAN+rVV10": -0.81, "rev-vdW-DF2": -0.78, "optB88-vdW": -1.03, "HSE06-D3(BJ)": -0.98, "ωB97M-V": -0.88, "spread": "0.25 eV (31%)"}, "vibrations": "calculated", "desorption": {"log10_prefactor_per_second_at_250_C": 17.0, "log10_rate_constant_per_second": {"r²SCAN+rVV10": [8.8, 10.4, 11.4], "rev-vdW-DF2": [9.1, 10.6, 11.6], "optB88-vdW": [6.1, 8.2, 9.6], "HSE06-D3(BJ)": [6.7, 8.7, 10.0], "ωB97M-V": [7.8, 9.6, 10.8], "spread": [3.0, 2.4, 2.0]}}}, "fastest_reaction_by_r²SCAN+rVV10_at_250_C": {"equation": "OH* + PhSH → SPh* + H₂O", "sort": "condensation of its S–H with the face's O–H group", "lengths_at_its_top_Å": {"S–H, parting": 1.79, "Si–O, parting": 1.8, "H–O, forming": 1.1, "Si–S, forming": 2.47}, "barrier_eV": {"r²SCAN+rVV10": 1.81, "rev-vdW-DF2": 1.75, "optB88-vdW": 1.92, "HSE06-D3(BJ)": 1.9, "ωB97M-V": 1.97, "spread": "0.22 eV (12%)"}, "reaction_energy_with_the_by_product_in_the_gas_eV": {"r²SCAN+rVV10": 0.53, "rev-vdW-DF2": 0.48, "optB88-vdW": 0.4, "HSE06-D3(BJ)": 0.35, "ωB97M-V": 0.46, "spread": "0.18 eV (34%)"}, "the_same_with_the_product_settled_to_a_lower_form_which_the_rates_do_not_use_eV": {"r²SCAN+rVV10": 0.33, "rev-vdW-DF2": 0.27, "optB88-vdW": 0.17, "HSE06-D3(BJ)": 0.1, "ωB97M-V": 0.22, "spread": "0.23 eV (70%)"}, "desorption_barrier_of_the_by_product_eV": {"r²SCAN+rVV10": 0.36, "rev-vdW-DF2": 0.32, "optB88-vdW": 0.39, "HSE06-D3(BJ)": 0.34, "ωB97M-V": 0.34, "spread": "0.07 eV (19%)"}, "vibrations": "calculated", "log10_prefactor_per_second_at_250_C": 11.8}, "log10_rate_of_the_fastest_reaction_per_site_per_second": {"r²SCAN+rVV10": [-12.6, -10.2, -8.6], "rev-vdW-DF2": [-12.2, -9.9, -8.3], "optB88-vdW": [-11.4, -9.2, -7.7], "HSE06-D3(BJ)": [-11.6, -9.4, -7.9], "ωB97M-V": [-13.6, -11.0, -9.3], "spread": [2.2, 1.8, 1.6]}, "other_reactions": [{"equation": "PhSH → SPh* + H*, by S–H scission, opening one of the face's Si–O bonds", "doubts": ["Some of these results are doubtful; see the notes after them."], "r²SCAN+rVV10": {"reaction_energy_eV": -1.23}, "notes_on_the_results": {"doubts": ["Its saddle is very loose, or another motion's."]}}]}}, "inhibitor_layers": {"Ru(0001)": {"form": "a layer of C₆H₅S from PhSH, held by S–Ru and C–Ru bonds (PhSH → C₆H₅S* + ½ H₂)", "molecules_in_the_cell": 3, "molecules_per_nm2": 1.9, "height_Å": 2.6, "bonds_to_the_face": {"S–Ru": {"for_each_molecule": 3.0, "mean_Å": 2.54}, "C–Ru": {"for_each_molecule": 5.7, "mean_Å": 2.32}}, "share_of_the_face_hidden_from_above": 0.79, "widest_opening_from_above_Å": 2.1, "widest_opening_with_one_missing_Å": 7.2, "energy_of_adding_the_first_eV": {"r²SCAN+rVV10": -4.57, "rev-vdW-DF2": -4.14, "optB88-vdW": -3.82, "spread": "0.75 eV (16%)"}, "loss_by_H₂": {"equation": "C₆H₅S* + H₂ → PhSH + H*", "doubts": ["Some of these results are doubtful; see the notes after them."], "top_eV": {"r²SCAN+rVV10": 0.57, "rev-vdW-DF2": 0.62, "optB88-vdW": 0.62, "spread": "0.05 eV (9%)"}, "note": "In r²SCAN+rVV10 its top is crossed far faster than this, and the rate is set by the escape of what leaves.", "reaction_energy_with_the_by_product_adsorbed_eV": {"r²SCAN+rVV10": 0.48, "rev-vdW-DF2": 0.55, "optB88-vdW": 0.58, "spread": "0.10 eV (21%)"}, "reaction_energy_with_the_by_product_in_the_gas_eV": {"r²SCAN+rVV10": 3.55, "rev-vdW-DF2": 3.25, "optB88-vdW": 3.02, "spread": "0.53 eV (15%)"}, "vibrations": "calculated", "log10_rate_per_molecule_per_second": {"r²SCAN+rVV10": [-33.6, -24.8, -19.3], "rev-vdW-DF2": [-29.6, -22.0, -16.9], "optB88-vdW": [-26.7, -19.7, -15.0], "spread": [6.9, 5.1, 4.3]}, "notes_on_the_results": {"doubts": ["A path with a saddle 1.01 eV lower was passed over, for its poorer product or its other stages.", "The layer is crowded, in that its weakest molecule gains 0.4 eV less than a lone one in r²SCAN+rVV10. Any one molecule's loss can relieve that, so a fast loss may only thin the layer."]}}}, "SiOCH": {"no_layer": "No layer was built, since by r²SCAN+rVV10 the whole molecule leaves within a second even at 100 °C, and no reaction that was found would leave a lasting product within an hour at 1 kPa and up to 400 °C."}}, "precursor_on_a_full_layer": {"Ru(0001)": {"cell": "1.57 nm², with 136 atoms in the slab and its layer, 2×2 k-points and a cutoff of 510 eV", "not_searched": ["The clean face's reaction Ru(EtCp)₂ → Ru(EtCp)* + EtCp* wasn't searched here."], "whole_molecule": {"held_by": "no bond or hydrogen bond, going by distances", "shortest_distances_Å": {"its H to an inhibitor's H": 2.07}, "height_of_its_Ru_above_the_undisturbed_layer's_highest_heavy_atom_Å": 4.1, "bader_charge_of_the_bound_molecule_e": 0.0, "binding_energy_eV": {"r²SCAN+rVV10": -0.81, "rev-vdW-DF2": -0.69, "optB88-vdW": -0.92, "spread": "0.23 eV (28%)"}, "vibrations": "estimated", "desorption": {"log10_prefactor_per_second_at_250_C": 18.2, "log10_rate_constant_per_second": {"r²SCAN+rVV10": [10.0, 11.6, 12.6], "rev-vdW-DF2": [11.4, 12.7, "at once"], "optB88-vdW": [8.6, 10.5, 11.7], "spread": [2.8, 2.2, null]}}}, "fastest_reaction_by_r²SCAN+rVV10_at_250_C": {"equation": "Ru(EtCp)₂ → C₁₄H₁₇Ru* + H*, by C–H scission", "doubts": ["Some of these results are doubtful; see the notes after them."], "sort": "scission of one of its C–H bonds", "lengths_at_its_top_Å": {"C–H, parting": 1.59}, "barrier_eV": {"r²SCAN+rVV10": 1.21, "rev-vdW-DF2": 1.25, "optB88-vdW": 1.3, "spread": "0.09 eV (7%)"}, "reaction_energy_eV": {"r²SCAN+rVV10": 0.16, "rev-vdW-DF2": 0.34, "optB88-vdW": 0.13, "spread": "0.21 eV (131%)"}, "vibrations": "estimated", "log10_prefactor_per_second_at_250_C": 12.8, "notes_on_the_results": {"doubts": ["By r²SCAN+rVV10 at 250 °C its H could return within a second, so its rate holds only if that H is carried off.", "The search moved inhibitors by up to 2.0 Å across the face, and the energies include that. No barrier to those moves was calculated, so the layer may block more than this shows."]}}, "log10_rate_of_the_fastest_reaction_per_site_per_second": {"r²SCAN+rVV10": [-5.0, -4.4, -3.9], "rev-vdW-DF2": [-6.8, -5.9, -5.2], "optB88-vdW": [-4.7, -4.1, -3.7], "spread": [2.1, 1.8, 1.5]}}}, "precursor_on_a_layer_with_one_molecule_missing": {"Ru(0001)": {"cell": "1.57 nm², with 124 atoms in the slab and its layer, 2×2 k-points and a cutoff of 510 eV", "doubts": ["Some of these results are doubtful; see the notes after them."], "not_searched": ["No further reaction was searched, since in the learned potential the precursor reacts freely with the face itself."], "whole_molecule": {"held_by": "bonding of its Ru to the face's Ru and bonding of its C to the face's Ru", "shortest_distances_Å": {"its C to the face's Ru": 2.14, "its Ru to the face's Ru": 2.57}, "height_of_its_Ru_above_the_undisturbed_layer's_highest_heavy_atom_Å": 0.0, "bader_charge_of_the_bound_molecule_e": -0.47, "binding_energy_eV": {"r²SCAN+rVV10": -2.21, "rev-vdW-DF2": -1.81, "optB88-vdW": -1.84, "spread": "0.40 eV (18%)"}, "vibrations": "estimated", "desorption": {"log10_prefactor_per_second_at_250_C": 18.6, "log10_rate_constant_per_second": {"r²SCAN+rVV10": [-7.4, -2.4, 1.0], "rev-vdW-DF2": [-2.7, 1.4, 4.1], "optB88-vdW": [-3.1, 1.1, 3.9], "spread": [4.7, 3.8, 3.1]}}}, "fastest_reaction_by_r²SCAN+rVV10_at_250_C": {"equation": "Ru(EtCp)₂ → C₁₄H₁₇Ru* + H*, by C–H scission", "doubts": ["Some of these results are doubtful; see the notes after them."], "sort": "scission of one of its C–H bonds", "lengths_at_its_top_Å": {"C–H, parting": 1.43}, "barrier_eV": {"r²SCAN+rVV10": 0.69, "rev-vdW-DF2": 0.65, "optB88-vdW": 0.72, "spread": "0.07 eV (10%)"}, "top_eV": {"r²SCAN+rVV10": -1.52, "rev-vdW-DF2": -1.17, "optB88-vdW": -1.12, "spread": "0.40 eV (26%)"}, "reaction_energy_eV": {"r²SCAN+rVV10": -2.29, "rev-vdW-DF2": -1.86, "optB88-vdW": -1.81, "spread": "0.48 eV (21%)"}, "vibrations": "estimated", "log10_prefactor_per_second_at_250_C": 11.9, "notes_on_the_results": {"doubts": ["By r²SCAN+rVV10 at 250 °C its H could return within a second, so its rate holds only if that H is carried off.", "Its saddle wasn't followed down to the reactants and the products.", "The search moved inhibitors by up to 1.8 Å across the face, and the energies include that. No barrier to those moves was calculated, so the layer may block more than this shows."]}}, "log10_rate_of_the_fastest_reaction_per_site_per_second": {"r²SCAN+rVV10": [4.1, 4.1, 4.1], "rev-vdW-DF2": [4.2, 4.1, 4.1], "optB88-vdW": [4.1, 4.1, 4.1], "spread": [0.1, 0.0, 0.0]}, "notes_on_the_results": {"doubts": ["The search moved inhibitors by up to 1.8 Å across the face, and the energies include that. No barrier to those moves was calculated, so the layer may block more than this shows."]}}}, "comparison": {"about": "These are calculated steps on ideal slabs, and no forecast of whether or where a film grows, even where the methods agree. A rule that we built on such steps called 22 of 50 published cases of selective deposition rightly (44%), where always saying “no selectivity” gets 25. What follows comes from the same states as the rates above. The precursor's uptake is how often an empty site gains it for at least a second. Where the bound molecule stays that long, every collision is assumed to count, less any that a calculated saddle before that state turns back. Otherwise it's the collisions times the chance of its likeliest reaction that leaves its central atom there. It has a range where a product can fall back or carry that atom off, or where the whole molecule, if it ignored its neighbours, would fill most sites but leaves within a second, as the further step that uses that state up takes a second or no time. Where r²SCAN+rVV10 has a by-product leave within that second, its calculated exit is the further step, and gives no range. By our own criterion the inhibitor stays where a lone molecule takes the layer's form within 100 s at 100 Pa, and then can't return to the gas within a second. A form that loses an H to a metal, or an acidic one to a bare metallic nitride's N or a metal's adsorbed O (whose hop to the metal is assumed), stays instead unless it's over 0.2 eV uphill in free energy, with that H adsorbed or gone as H₂ at 0.1 Pa, and always where we lack the H's energy. The layer is then taken to be complete, unless heat removes one of its molecules, or takes one over the top of a scission on a metal (other than a β hydrogen's), within a second, which may only thin it, and the precursor then has no rate. Nor has it where a form that wouldn't last crosses such a top, or loses one of two fragments other than H, sooner than it returns to the gas. Otherwise, where no form stays the surface is taken to be clean, though a few molecules may still break there, and where only another form does, whose layer wasn't calculated, the precursor has no rate. A layer is full by our own cut-off on what a further molecule gains, and a missing molecule's site is as it was before the inhibitor came. Further bonds, cross-links and reactions of a molecule's leftover ligands are left out, and only a few sorts of loss were searched. A form that has given off a by-product is assumed not to return, though on a hydroxylated oxide it might, by taking a neighbouring OH's proton.", "the_inhibitor's_fate": {"Ru(0001)": {"note": "These leave out its decomposition, which has no calculated rate.", "r²SCAN+rVV10": ["stays unless it decomposes", "stays unless it decomposes", "stays unless it decomposes"], "rev-vdW-DF2": ["stays unless it decomposes", "stays unless it decomposes", "stays unless it decomposes"], "optB88-vdW": ["stays unless it decomposes", "stays unless it decomposes", "stays unless it decomposes"]}, "SiOCH": {"r²SCAN+rVV10": ["reacts too slowly to stay", "reacts too slowly to stay", "reacts too slowly to stay"], "rev-vdW-DF2": ["reacts too slowly to stay", "reacts too slowly to stay", "reacts too slowly to stay"], "optB88-vdW": ["reacts too slowly to stay", "reacts too slowly to stay", "reacts too slowly to stay"], "HSE06-D3(BJ)": ["reacts too slowly to stay", "reacts too slowly to stay", "reacts too slowly to stay"], "ωB97M-V": ["reacts too slowly to stay", "reacts too slowly to stay", "reacts too slowly to stay"]}}, "log10_of_the_precursor's_uptake_on_Ru(0001)_over_that_on_SiOCH": {"without the inhibitor": {"r²SCAN+rVV10": ["18.8 to 22.8", 18.6, 15.6], "rev-vdW-DF2": ["19.1 to 22.0", 17.8, 15.0], "optB88-vdW": ["14.4 to 18.1", 14.7, 12.4], "spread": [4.7, 3.9, 3.2]}}, "at_250_C": {"the inhibitor": "By r²SCAN+rVV10, on Ru(0001) the inhibitor stays unless it decomposes, and on SiOCH it reacts too slowly to stay. On Ru(0001) one more molecule would still lower the free energy, by about 1.4 eV, so a real layer is probably denser, and may block better. On Ru(0001) no rate is given for the layer's loss by heat. The film's own surface is like Ru(0001), so in this model further doses of the inhibitor would fare on the film as they do there.", "without the inhibitor": "By r²SCAN+rVV10, on Ru(0001) the precursor binds by 3.2 eV and stays, and is assumed to be taken up at every collision, which is an upper limit, as any barrier on its way in is left out. On Ru(0001) its bound state already has a bond far longer than in the gas, and so is partly reacted. On SiOCH the precursor is taken up by reacting (O–H* + Ru(EtCp)₂ → O–Ru(EtCp)* + EtCpH), at under 10^-10 s⁻¹. On SiOCH part of that reaction's way has no calculated top, so the rate may be too high. Its calculated uptake is at least tenfold faster on Ru(0001) by all 3 methods."}}, "run_times": {"about": "Measured hours of all the calculations that this pair draws on, most of which other records share. A card is a GPU.", "programs": ["dft", "dft", "PET-MAD-S 1.6.0", "simple-dftd3 1.7"], "r²SCAN+rVV10": {"core_hours": 2212.34, "card_hours": 0.3}, "rev-vdW-DF2": {"core_hours": 178.81}, "optB88-vdW": {"core_hours": 248.02}, "HSE06-D3(BJ)": {"core_hours": 0.23, "card_hours": 0.07}, "ωB97M-V": {"core_hours": 0.57, "card_hours": 0.16}, "searches, and other runs": {"core_hours": 512.78, "card_hours": 0.23}}}